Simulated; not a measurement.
{"formula": "V0.75Hf0.25B2", "space_group": "P6/mmm", "property": "random alloy", "of": {"alloy": "V1-xHfxB2", "x": 0.25}, "method": {"name": "r²SCAN on a special quasirandom cell of 60 atoms, at 0 K and without the entropy of mixing", "program": "The DFT code, and icet 4.0 for the arrangement", "known_error": "We have no test on such alloys, and in our tests on eight alloys of two metals, the mixing energy missed the measured or fitted one by 17 meV per atom on average, and by 48 in Cu–Au."}, "notes": ["Neither end member was found to have moments, and the cell was calculated without spin.", "The distances are means over each shared site's 12 nearest atoms.", "The formation energy is relative to hcp Hf, bcc V and α-rhombohedral B."], "structure": {"cell": {"a": 3.026, "c": 3.155}, "sites": [[{"V": 0.75, "Hf": 0.25}, "1a", 0, 0, 0], ["B", "2d", "1/3", "2/3", 0.5]], "relaxed_in": "r²SCAN", "starting_structure": "one between the relaxed VB2 and HfB2, both begun in the structure of VB2, which is a measured one from the Crystallography Open Database"}, "values": {"mixing_energy_meV_per_atom": 64.6, "interaction_parameter_eV_per_shared_site": 1.033, "formation_energy_eV_per_atom": -0.783, "density_g_per_cm3": 6.93, "volume_Å3_per_atom": 8.34, "volume_above_vegards_law_percent": 1.0, "mean_nearest_neighbour_distances_Å": {"V–B": 2.34, "Hf–B": 2.39}}, "ground_state": {"method": "r²SCAN", "program": "dft", "energy_above_hull_meV_per_atom": 65}, "notes_on_the_results": {"notes": ["The mixing energy takes the end members on the cell's own k-points, and would be 64.3 meV per atom with them on their usual meshes. In our tests on small cells of metals, the k-points left errors of up to 4 meV per atom in the mixing energy.", "The structure is the supercell's average, in VB2's symmetry, and the atoms lie up to 0.11 Å from its sites. A learned potential took the relaxation's first steps, and DFT finished it."]}, "run_times": {"this_property": ["r²SCAN single point, 9 runs: from 3 s (3 atoms, 8×8×8 k-mesh, spin-polarised) to 9 s (3 atoms, 4,320 k-points) on 4 vCPUs, summing to 42 s.", "r²SCAN relaxation, 2 runs (3 atoms): 6 s (1,764 k-points, 6 steps) and 13 s (22×22×22 k-mesh, 5 steps) on 4 vCPUs (Intel Xeon).", "r²SCAN single point with band energies (3 atoms, 13×13×13 k-mesh, bands at 632 k-points): 5 s on 4 vCPUs (AMD EPYC).", "The learned potential PET-MAD, first guess at the structure, which DFT may not use (3 atoms): 11 s on 4 vCPUs (Intel Xeon).", "r²SCAN single point, 6 runs (3 atoms): from 4 s (7×7×7 k-mesh, spin-polarised) to 19 s (4,320 k-points) on 4 vCPUs (AMD EPYC), summing to 43 s.", "r²SCAN single point (60 atoms, 6×6×6 k-mesh): 2.4 min on 16 vCPUs (AMD EPYC).", "r²SCAN relaxation, 4 runs (3 atoms): from 5 s (648 k-points, 2 steps) to 16 s (8,379 k-points, 5 steps) on 4 vCPUs (AMD EPYC), summing to 33 s.", "r²SCAN relaxation (60 atoms, 100 k-points, 5 steps): 2.0 min on 16 vCPUs (AMD EPYC).", "r²SCAN single point with band energies (3 atoms, 1,617 k-points, bands at 500 k-points): 7 s on 4 vCPUs (AMD EPYC).", "The learned potential PET-MAD, relaxations of the shaken end members, with the choice of their supercell (60 atoms): 25 s on 4 vCPUs (Intel Xeon).", "icet and the learned potential PET-MAD, search for a special quasirandom structure, and its relaxation to start DFT from (60 atoms): 31 s on 4 vCPUs (AMD EPYC).", "Together these used 84 vCPU-minutes.", "Its runs, timed or not, include those on its pure end members."]}}